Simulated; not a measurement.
{"material": "amorphous SiO₂/largely crystalline HfO₂ with an oxide layer of 50% Nb and 50% Tm", "family": "dipole layers between amorphous silica and largely crystalline hafnia", "design": {"dopant": "Tm", "codopant": "Nb", "share": 50}, "added_cations_1e14_per_cm2": {"Nb": 3.63, "Tm": 3.63}, "method": "Learned potentials made this structure. NEP89 quenched the two films, and PET-MAD relaxed them, and then, with every mass set to 25 u, melted the middle of the stack at 5000 K, held it at 3200 K for 4.5 ps, cooled it to 1400 K in 9 ps and then to 100 K, and relaxed it. r²SCAN in our DFT code at 500 eV (PAW, Γ point, dipole correction) then relaxed it for up to 12 steps, towards 0.12 eV/Å. Atoms tagged 0 stayed where the potentials put them, and those tagged 2 moved as one body. The undoped stacks' and crystalline oxides' values were calculated beforehand in our DFT code, with the same PAW files. A threshold shift is the vacuum step of a blank, which is the same stack with a layer of HfO₂, less this stack's. The learned potential is poor for open 4f shells, so it melted Lu in place of Tm, and only the DFT relaxation tells the two apart. There Tm is trivalent, with its 4f electrons held in the core, so their levels are left out of the gap.", "check_against_measurements": "This method missed its check: for six elements, differences between mean shifts were 0.32 V off, where 0.25 was allowed and predicting no change gives 0.44. That supports a large change's direction, and not its size. The other quantities are unchecked. No measured shift was compared for Nb. No measured shift was compared for Tm.", "limits": "There is no silicon channel, gate metal or fixed charge, and the layer was put at the interface by hand. The potentials have no explicit long-range electrostatics. PET-MAD's energies favour large dipoles more than r²SCAN's do, so it probably exaggerates differences between layers. The slab's free faces can set its gap. The melt's height is fixed by an assumed volume for each oxide, which the added thickness mostly repeats.", "note": "This is one small glass. Its step scatters from glass to glass by 0.6 to 1.2 V, depending on the layer, so only the mean of many is a prediction. A state's shares are as our DFT code divides it among the atoms, and another division would give other shares.", "caution": "Some of these results are doubtful; see the notes after them.", "zero_of_the_shifts": "The blank only adds HfO₂ to HfO₂, which should shift nothing, yet its vacuum step lies 0.26 ± 0.05 V from that of the stack with no layer, for an unknown cause. So the zero of these shifts is unsure by about that much, and those from the blank were mostly more negative than the measured ones. This layer's mean shift is negative from the blank and positive from the stack with no layer, so the calculation doesn't show which way it moves a threshold.", "threshold_shift_of_all_cells_V": {"mean": -0.153, "standard_error": 0.073, "cells": 128, "mean_from_the_stack_with_no_layer": 0.112}, "r2SCAN": {"vacuum_step_hafnia_less_silica_eV": -1.274, "slab_gap_eV": 3.27, "highest_filled_state_shares": {"Si": 0.0, "O": 0.95, "Hf": 0.04, "Nb": 0.0, "Tm": 0.0}, "lowest_empty_state_shares": {"Si": 0.0, "O": 0.32, "Hf": 0.05, "Nb": 0.62, "Tm": 0.01}, "threshold_shift_V": -0.144, "largest_force_left_eV_per_angstrom": 0.059, "dopants": {"Nb": {"effective_coordination_number": 4.63, "oxygen_bond_angstrom": 1.923, "share_of_its_oxygens_on_Si": 0.17, "share_of_its_oxygens_on_Hf": 0.5}, "Tm": {"effective_coordination_number": 5.73, "oxygen_bond_angstrom": 2.255, "share_of_its_oxygens_on_Si": 0.45, "share_of_its_oxygens_on_Hf": 0.45}}, "Si_O_Si_bridges": 42, "oxygens_on_one_Si": 12, "O_O_bonds": 0}, "structure_from_the_learned_potentials": {"cell_angstrom": [10.5, 10.5, 29.0], "elements": "Si O O Si Si Si Si O O Si Si O Si O O O O O O Si O O Si O O O O Si O Si O Si O O O O O O Si O O O Si O Si O Si Si O Si O Si Si O O Si O O O O O O O Si O Si O O O O O O O O O Hf Hf Hf O O O Hf O Hf O Hf O Hf Hf Hf O O O Hf O O Hf Hf O O Hf Hf O O O Hf O O Hf O O Hf O O O O O Hf Hf O O Hf O O Hf O O Hf Hf O O O O O O O O O O O Hf O O O Nb O Tm O O O O O O Tm O O Tm O O Tm Nb Nb O O O O O Nb", "tags": "000110000011010101110110011001011111011101001111100011011110010010101010121212222212222122112112112121211122111211212122112212222111211211211122111111111111111111111111", "positions_angstrom": [[0.76, 0.581, 5.781], [4.452, 4.374, 7.947], [8.65, 3.185, 6.67], [3.872, 4.242, 12.177], [9.953, 5.125, 10.239], [4.683, 7.5, 6.48], [5.706, 1.906, 5.873], [0.191, 9.733, 6.488], [2.17, 0.05, 5.128], [8.631, 1.666, 6.081], [5.986, 7.033, 10.368], [4.402, 6.858, 10.121], [9.533, 9.768, 7.63], [0.062, 5.217, 13.649], [4.379, 6.017, 5.867], [0.688, 4.362, 10.98], [1.183, 1.844, 6.706], [0.676, 0.761, 11.41], [2.383, 4.35, 12.962], [7.435, 1.417, 12.138], [5.341, 3.475, 5.609], [6.07, 10.198, 8.895], [7.395, 4.658, 12.006], [3.704, 10.429, 7.383], [3.813, 7.754, 7.836], [2.464, 1.04, 13.426], [10.356, 6.66, 9.972], [9.352, 4.511, 7.274], [2.787, 3.875, 5.97], [0.812, 4.232, 12.573], [4.206, 8.718, 5.49], [5.765, 2.832, 16.64], [10.034, 10.132, 9.16], [4.609, 2.961, 12.748], [7.339, 3.008, 11.731], [6.043, 0.597, 11.684], [7.197, 1.58, 5.33], [5.944, 8.598, 10.976], [3.194, 4.387, 9.043], [6.433, 5.7, 11.175], [8.646, 0.603, 7.323], [3.671, 4.091, 10.557], [1.56, 3.396, 6.917], [2.054, 3.38, 8.463], [3.137, 7.229, 9.185], [0.343, 2.766, 13.038], [0.83, 7.666, 10.838], [0.902, 1.256, 12.934], [2.006, 8.216, 9.789], [7.62, 7.162, 7.629], [9.89, 1.242, 5.088], [4.726, 0.668, 8.413], [5.594, 10.118, 10.439], [0.138, 0.497, 14.167], [8.622, 8.436, 7.626], [9.989, 10.335, 10.776], [7.025, 6.977, 9.121], [4.179, 0.522, 9.972], [4.474, 5.631, 12.771], [9.582, 4.357, 8.87], [0.354, 4.46, 6.638], [10.321, 8.851, 11.346], [4.675, 0.869, 5.154], [4.265, 4.461, 6.322], [8.618, 0.574, 11.357], [3.661, 10.243, 5.758], [2.428, 5.807, 8.918], [8.454, 5.859, 7.045], [1.61, 6.929, 12.005], [5.608, 1.663, 7.49], [8.84, 5.052, 11.404], [6.298, 7.531, 6.742], [2.528, 5.011, 20.056], [6.596, 1.444, 23.91], [9.387, 0.718, 17.726], [5.158, 1.442, 22.384], [6.352, 5.649, 18.185], [10.414, 4.938, 22.38], [6.27, 10.191, 22.097], [9.041, 4.937, 23.848], [3.744, 6.698, 21.905], [10.408, 1.442, 22.381], [5.184, 2.667, 18.152], [5.156, 8.444, 22.39], [3.742, 10.196, 21.902], [7.744, 10.191, 23.482], [9.003, 3.182, 21.897], [3.751, 6.666, 19.841], [7.746, 6.69, 23.482], [7.747, 3.187, 23.48], [6.625, 9.427, 17.031], [9.542, 8.606, 17.867], [3.785, 8.448, 23.862], [5.578, 5.795, 14.672], [5.146, 5.004, 19.993], [8.996, 6.692, 21.898], [6.18, 0.614, 18.508], [9.116, 10.207, 19.605], [1.344, 8.443, 23.909], [10.258, 4.896, 20.266], [2.494, 6.692, 23.487], [8.914, 3.116, 19.773], [6.279, 3.191, 22.089], [10.124, 1.413, 20.249], [8.979, 6.258, 16.135], [3.837, 3.209, 19.66], [1.03, 3.19, 22.089], [6.602, 4.938, 23.91], [3.405, 9.969, 19.857], [7.901, 4.825, 19.267], [4.657, 7.568, 14.529], [2.495, 3.19, 23.483], [7.576, 7.167, 18.603], [4.353, 10.14, 18.15], [1.023, 6.692, 22.096], [7.259, 9.814, 19.525], [1.021, 10.193, 22.096], [9.204, 6.638, 19.677], [2.491, 10.193, 23.486], [9.037, 8.442, 23.853], [3.1, 4.216, 17.791], [2.794, 3.657, 15.982], [3.786, 1.443, 23.858], [3.752, 3.189, 21.901], [0.809, 1.363, 17.958], [6.271, 6.693, 22.099], [1.35, 4.94, 23.909], [10.408, 8.443, 22.382], [5.162, 4.94, 22.386], [6.485, 6.916, 16.216], [3.693, 5.247, 15.198], [4.713, 8.461, 20.346], [8.993, 10.193, 21.895], [4.698, 1.282, 20.202], [9.065, 3.197, 15.508], [6.597, 8.441, 23.912], [2.135, 2.343, 19.234], [0.999, 10.026, 16.682], [1.344, 1.446, 23.911], [7.488, 1.872, 19.467], [1.17, 4.661, 18.622], [1.74, 1.936, 16.244], [3.79, 4.941, 23.854], [9.036, 1.437, 23.855], [9.826, 4.822, 15.386], [8.628, 9.218, 15.32], [2.78, 6.746, 13.73], [4.579, 2.58, 15.537], [0.995, 4.718, 16.314], [1.845, 8.632, 14.283], [6.218, 4.397, 16.48], [1.454, 10.212, 19.049], [6.802, 1.589, 16.614], [8.683, 0.945, 15.499], [2.321, 8.072, 19.563], [7.154, 5.02, 13.57], [4.774, 1.221, 13.795], [7.271, 1.244, 13.749], [3.839, 10.276, 15.274], [4.668, 8.476, 16.547], [1.107, 8.444, 18.037], [8.022, 8.188, 16.658], [2.397, 7.901, 16.909], [0.39, 6.528, 18.431], [10.293, 3.233, 18.241], [4.703, 6.82, 18.094], [10.018, 8.442, 20.286], [1.949, 10.235, 15.034]]}, "structure_after_r2SCAN": {"cell_angstrom": [10.5, 10.5, 29.0], "elements": "Si O O Si Si Si Si O O Si Si O Si O O O O O O Si O O Si O O O O Si O Si O Si O O O O O O Si O O O Si O Si O Si Si O Si O Si Si O O Si O O O O O O O Si O Si O O O O O O O O O Hf Hf Hf O O O Hf O Hf O Hf O Hf Hf Hf O O O Hf O O Hf Hf O O Hf Hf O O O Hf O O Hf O O Hf O O O O O Hf Hf O O Hf O O Hf O O Hf Hf O O O O O O O O O O O Hf O O O Nb O Tm O O O O O O Tm O O Tm O O Tm Nb Nb O O O O O Nb", "tags": "000110000011010101110110011001011111011101001111100011011110010010101010121212222212222122112112112121211122111211212122112212222111211211211122111111111111111111111111", "positions_angstrom": [[0.76, 0.581, 5.781], [4.452, 4.374, 7.947], [8.65, 3.185, 6.67], [3.967, 4.148, 12.108], [10.052, 5.12, 10.201], [4.683, 7.5, 6.48], [5.706, 1.906, 5.873], [0.191, 9.733, 6.488], [2.17, 0.05, 5.128], [8.631, 1.666, 6.081], [6.036, 6.969, 10.36], [4.47, 6.758, 10.076], [9.533, 9.768, 7.63], [0.161, 5.126, 13.534], [4.379, 6.017, 5.867], [0.804, 4.333, 10.882], [1.183, 1.844, 6.706], [0.859, 0.695, 11.276], [2.491, 4.181, 12.932], [7.588, 1.366, 12.008], [5.341, 3.475, 5.609], [6.065, 10.138, 8.806], [7.518, 4.576, 11.913], [3.704, 10.429, 7.383], [3.813, 7.754, 7.836], [2.624, 1.042, 13.288], [10.444, 6.657, 9.943], [9.352, 4.511, 7.274], [2.787, 3.875, 5.97], [0.929, 4.157, 12.466], [4.206, 8.718, 5.49], [5.942, 2.628, 16.444], [10.118, 10.072, 9.122], [4.782, 2.901, 12.638], [7.489, 2.944, 11.577], [6.2, 0.55, 11.543], [7.197, 1.58, 5.33], [5.961, 8.549, 10.94], [3.2, 4.376, 9.029], [6.529, 5.638, 11.145], [8.646, 0.603, 7.323], [3.706, 4.012, 10.509], [1.56, 3.396, 6.917], [2.054, 3.38, 8.463], [3.19, 7.198, 9.193], [0.426, 2.685, 12.881], [0.932, 7.607, 10.858], [1.052, 1.2, 12.801], [2.114, 8.203, 9.851], [7.62, 7.162, 7.629], [9.89, 1.242, 5.088], [4.726, 0.668, 8.413], [5.656, 10.056, 10.361], [0.304, 0.409, 14.013], [8.622, 8.436, 7.626], [10.138, 10.27, 10.726], [7.071, 6.95, 9.122], [4.234, 0.484, 9.98], [4.537, 5.55, 12.674], [9.582, 4.357, 8.87], [0.354, 4.46, 6.638], [10.44, 8.808, 11.355], [4.675, 0.869, 5.154], [4.265, 4.461, 6.322], [8.784, 0.526, 11.286], [3.661, 10.243, 5.758], [2.442, 5.799, 8.916], [8.454, 5.859, 7.045], [1.69, 6.781, 11.983], [5.608, 1.663, 7.49], [8.959, 5.037, 11.376], [6.298, 7.531, 6.742], [2.758, 4.717, 19.801], [6.824, 1.138, 23.664], [9.581, 0.46, 17.5], [5.386, 1.136, 22.138], [6.578, 5.419, 17.985], [10.641, 4.632, 22.134], [6.498, 9.885, 21.851], [9.269, 4.631, 23.602], [3.972, 6.392, 21.659], [10.636, 1.136, 22.135], [5.36, 2.413, 17.939], [5.383, 8.138, 22.144], [3.97, 9.89, 21.656], [7.971, 9.885, 23.236], [9.23, 2.876, 21.651], [3.974, 6.376, 19.595], [7.974, 6.384, 23.236], [7.974, 2.881, 23.234], [6.844, 9.238, 16.832], [9.785, 8.353, 17.641], [4.013, 8.142, 23.616], [5.705, 5.649, 14.518], [5.383, 4.743, 19.74], [9.224, 6.386, 21.651], [6.386, 0.39, 18.301], [9.366, 9.888, 19.376], [1.572, 8.137, 23.663], [10.49, 4.606, 20.027], [2.721, 6.386, 23.24], [9.128, 2.841, 19.531], [6.507, 2.885, 21.843], [10.336, 1.124, 19.989], [9.135, 6.037, 16.03], [4.027, 2.93, 19.423], [1.258, 2.884, 21.843], [6.83, 4.632, 23.664], [3.607, 9.678, 19.621], [8.155, 4.582, 19.005], [4.793, 7.435, 14.372], [2.723, 2.884, 23.237], [7.785, 6.95, 18.404], [4.532, 9.898, 17.919], [1.25, 6.386, 21.85], [7.497, 9.612, 19.317], [1.248, 9.887, 21.85], [9.428, 6.347, 19.43], [2.719, 9.887, 23.24], [9.265, 8.136, 23.606], [3.252, 3.886, 17.527], [2.939, 3.434, 15.696], [4.014, 1.137, 23.612], [3.979, 2.883, 21.655], [1.014, 1.08, 17.768], [6.499, 6.387, 21.852], [1.577, 4.634, 23.663], [10.635, 8.137, 22.136], [5.39, 4.634, 22.139], [6.675, 6.749, 16.001], [3.875, 5.09, 15.111], [4.924, 8.172, 20.099], [9.22, 9.887, 21.649], [4.928, 0.98, 19.966], [9.232, 2.956, 15.332], [6.825, 8.135, 23.666], [2.353, 2.025, 19.034], [1.227, 9.78, 16.475], [1.572, 1.14, 23.665], [7.643, 1.701, 19.219], [1.372, 4.384, 18.375], [1.952, 1.679, 16.059], [4.018, 4.635, 23.608], [9.264, 1.131, 23.609], [9.942, 4.603, 15.227], [8.818, 8.98, 15.096], [2.86, 6.649, 13.753], [4.755, 2.41, 15.345], [1.148, 4.474, 16.077], [2.011, 8.621, 14.015], [6.421, 4.182, 16.297], [1.636, 9.894, 18.833], [6.969, 1.379, 16.392], [8.845, 0.729, 15.328], [2.569, 7.771, 19.229], [7.303, 4.86, 13.487], [4.974, 1.093, 13.611], [7.405, 1.159, 13.606], [4.051, 10.142, 15.056], [4.884, 8.286, 16.369], [1.332, 8.154, 17.742], [8.225, 7.967, 16.45], [2.557, 7.572, 16.544], [0.6, 6.245, 18.176], [10.511, 2.953, 18.003], [4.905, 6.57, 17.848], [10.252, 8.125, 20.054], [2.164, 10.175, 14.857]]}, "notes_on_the_results": {"known_limit": "Where our DFT code holds a lanthanide's 4f shell in the core, it uses pslibrary's PAW files with an added f projector. That projector was set by agreement with VASP, so a repeat in VASP isn't wholly independent. "}, "run_times": ["melt and quench of 2 cells with the learned potential PET-MAD, 64 runs (168 atoms): 2,195 to 6,364 s each on 4 vCPUs (AMD EPYC, Intel Xeon).", "r²SCAN relaxation in our DFT code, 128 runs (168 atoms): 156 to 834 s each on 16 vCPUs (AMD EPYC, Intel Xeon).", "HSE06 single point in our DFT code, 4 runs (168 atoms): 662 to 961 s each on 16 vCPUs (AMD EPYC)."]}